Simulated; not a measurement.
{"formula": "LiTlZnBr4", "space_group": "P2_1/m", "property": "band gap", "method": {"name": "HSE06, without phonons or spin–orbit coupling, but for the values that name the coupling", "program": "dft", "known_error": "In our tests on ten halides of Tl or Pb, HSE06 without spin–orbit coupling missed the measured gap by 0.3 eV on average, either way."}, "notes": ["HSE06's band edges were sought on its k-mesh, at points where the ground state's bands lie at or near their edges, and where its own levels pointed to a narrower gap. So a place that symmetry doesn't fix is usually taken from those bands, and is only rough.", "The change that spin–orbit coupling makes to the gap is from HSE06 made self-consistent with it.", "In our tests on five halides of Tl or Pb, HSE06's gap with the coupling was 0.4 to 1.0 eV narrower than the measured one.", "Coordinates of k are in the reciprocal axes of the conventional cell."], "values": {"band_gap_eV": 4.67, "gap_type": "indirect", "valence_top_at": "zone-boundary point k = (0, 0, 0.5)", "conduction_bottom_at": "near k = (0.13, 0.01, 0.02)", "least_direct_gap_eV": 4.77, "least_direct_gap_at": "near k = (0.1, 0, 0.03)", "band_gap_with_spin_orbit_eV": 4.33, "least_direct_gap_with_spin_orbit_eV": 4.48}, "structure": {"cell": {"a": 6.4, "b": 7.384, "c": 8.751, "beta": 105.23}, "sites": [["Li", "2e", 0.2048, 0.25, 0.3532], ["Tl", "2e", 0.2875, 0.25, 0.932], ["Zn", "2e", 0.6982, 0.25, 0.3271], ["Br", "2e", 0.8697, 0.25, 0.1075], ["Br", "2e", 0.9912, 0.25, 0.5592], ["Br", "4f", 0.446, 0.0007, 0.2781]], "relaxed_in": "r²SCAN+rVV10", "starting_structure": "a calculated one from the Alexandria database"}, "ground_state": {"method": "r²SCAN+rVV10", "program": "dft", "energy_above_hull_meV_per_atom": 34, "band_gap_eV": 4.02, "band_gap_with_spin_orbit_eV": 3.69, "magnetic_order": "none"}, "run_times": {"this_property": ["HSE06 single point with band energies, 2 runs (14 atoms): 20 s (18 k-points, bands at 10 k-points) and 24 s (12 k-points, bands at 4 k-points) on 16 vCPUs (Intel Xeon).", "HSE06+SOC single point with band energies (14 atoms, 12 k-points, bands at 4 k-points): 1.9 min on 16 vCPUs (Intel Xeon).", "Together these used 42 vCPU-minutes."]}}